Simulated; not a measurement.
{"subject": "Diffusion of one F adatom on bare InAs(110)", "series": ["Adatoms on bare InAs(110), in which the adatom changes", "F adatoms on bare faces of compounds and semiconductors, in which the substrate changes"], "substrate": "The cell has In₃₀As₃₀ and one adatom, in 12.90 × 12.16 Å at 90°, and is 24.6 Å high. The slab was cut from the bulk crystal, with 5 atomic layers and a bare, relaxed back. The lowest 2 are held. Its lattice constants are r²SCAN+rVV10's. The clean slab was relaxed in each semilocal method, also from one random shake, which found nothing lower by over 0.02 eV.", "method": {"r²SCAN+rVV10": "Plane-wave PAW in the DFT code, with a cutoff of 570 eV (the middle of a smooth one), 2 × 2 k-points shifted off Γ, Gaussian smearing of 0.01 eV extrapolated to zero, and a dipole correction. Spin is collinear, with a free moment. Each site and saddle is converged to 0.03 eV/Å on DFT's own forces, and each saddle's DFT curvature along its path is negative or nearly zero, unless a doubt says otherwise. Forces had an SCF tolerance of 1e-6 eV an atom, which is looser than the default. Each energy had the default, and the program's search for lower electronic states.", "rev-vdW-DF2": "Converged in the same way in the same cell, with a cutoff of 510 eV. r²SCAN+rVV10's points didn't give its barriers, so it had a search of its own, from those paths.", "PBEsol": "Converged in the same way in the same cell, with a cutoff of 510 eV. r²SCAN+rVV10's points didn't give its barriers, so it had a search of its own, from those paths.", "HSE06+D3(BJ)": "Single points on r²SCAN+rVV10's structures, at 510 eV, with the search for lower electronic states. D3 has its published weights, under which its coefficients can jump along a path, so the barriers are HSE06's without it. Only each route's highest saddle was repeated.", "search": "The learned potential PET-MAD-S v1.6.0 and then PET-OMAD-S v1.0.0, corrected to this case's 148 r²SCAN+rVV10 points, proposed the structures. From 16 unlike places it found 4 sites and traced 10 paths between sites. Exchange with the surface's atoms isn't covered. Every energy here is DFT's, but which sites a saddle joins, and the stability of each point in other directions, rest on that corrected potential. One more round let routes stop at minima beneath the surface that lie above the lowest site, and gave no clearly lower route on the corrected potential.", "left_out": "The energies have no zero-point or thermal part, and no spin–orbit coupling. The cell is neutral, and the surface has no defects but those named."}, "known_errors": ["Against 87 measured barriers on flat faces, mostly of metals, r²SCAN+rVV10's median error is 26% (0.08 eV), more often too high than too low, which misses our mark of 20%. Between cases that share an adatom or a substrate and differ by over 0.1 eV, it has the right order in 169 of 186 pairs, with a mean error of 47% of the mean difference. The measurements have errors too, and those of different laboratories sometimes differ severalfold. Only 9 of them aren't on metals (Ge(001), Si(001), TiO2(110), graphene), and there the median error is 31% (0.09 eV), or 26% in PBEsol.", "Against 26 measured adsorption energies of metal atoms, nearly all on metals, r²SCAN+rVV10's median error is 26% (0.53 eV; always guessing the measured median gives 15%), and it binds too strongly in 21. That misses our mark of 10%.", "A harder search from other starts, begun on another potential, was made for 19 random cases of this sort (4 slower ones, on the less symmetric faces above all, had not ended, and may do worse). It changed 1 of 18 barriers by over 0.03 eV (+0.12 eV), and 3 more had a value in only one of the searches. Rearranged structures are only met by chance, and it met one over 0.1 eV below the usual search's lowest in 4 of those cases. In one its lowest site was 0.1 eV (3%) lower.", "Thicker or wider slabs of this sort weren't tried with an adatom."], "meanings": "An adsorption energy is from the clean slab and the free atom, and is negative where the atom binds. A barrier for hopping is the highest saddle on the lowest route that was found from the adatom's lowest site to a copy of it, less that site's energy. A structure counts as rearranged, and not as a site, if an atom of the slab has left its place, or if the adatom lies over 2 Å below where it would touch the slab from above (by covalent radii).", "doubts": ["Some of these results are doubtful; see the notes after them."], "energies_eV": {"adsorption energy": {"r²SCAN+rVV10": -3.438, "rev-vdW-DF2": -3.618, "PBEsol": -3.664, "HSE06+D3(BJ)": -3.201}}, "not_found": ["r²SCAN+rVV10 has no barrier for hopping in any other direction, as it didn't converge on a saddle at the top of the path.", "rev-vdW-DF2 has no barrier for hopping in any other direction, as it didn't converge on a saddle at the top of the path."], "agreement_between_methods": ["The barrier for hopping spans 0.329 eV among these 4 methods, or 101% of their mean size.", "The adsorption energy spans 0.463 eV among these 4 methods, or 13% of their mean size.", "They agree on the sign of each energy that more than one of them gives."], "rates_per_second": {"about": "At 25, 100, 250 and 400 °C, for crossing one copy of that saddle from the site that its barrier counts from, by transition-state theory with no tunnelling or recrossing. The prefactors haven't been checked against measurements, and an error of 0.1 eV in a barrier changes a rate 49-fold at 25 °C and 5.6-fold at 400 °C."}, "sites_and_saddles_in_r²SCAN+rVV10": {"lowest site": {"nearest_neighbours_A": "1 In at 1.98", "height_over_the_clean_slab's_outermost_atom_A": 1.1, "most_displaced_atom_of_the_slab": "In, by 0.67 Å", "adatom's_Bader_charge_e": -0.76, "adatom's_Hirshfeld_moment_muB": 0.0, "cell's_moment_muB": 1.0, "highest_filled_and_lowest_empty_level_at_the_sampled_k_points_from_the_vacuum_eV": {"r²SCAN+rVV10": [-5.68, -5.05], "HSE06+D3(BJ)": [-5.82, -4.82]}, "atoms_around_the_adatom_A": "F 0.00 0.00 0.00; In 0.13 1.37 -1.43; As -0.20 -0.16 -3.55; As 1.97 -2.98 -1.09; As -2.26 2.69 -1.49; As 2.01 3.12 -1.04; As -2.35 -2.99 -1.07"}, "stationary point that is probably a saddle": {"energy_over_the_lowest_site_eV": 0.207, "nearest_neighbours_A": "1 In at 2.08, 1 In at 2.48", "height_over_the_clean_slab's_outermost_atom_A": 0.09, "most_displaced_atom_of_the_slab": "In, by 0.63 Å", "adatom's_Bader_charge_e": -0.8, "adatom's_Hirshfeld_moment_muB": 0.0, "cell's_moment_muB": 1.0, "highest_filled_and_lowest_empty_level_at_the_sampled_k_points_from_the_vacuum_eV": {"r²SCAN+rVV10": [-5.42, -4.89]}, "atoms_around_the_adatom_A": "F 0.00 0.00 0.00; In 1.09 1.63 -0.70; In -0.43 -1.44 -1.98; As 1.73 -0.05 -2.62; As -0.53 -3.11 0.07; In -2.74 1.96 -0.76; As -0.67 3.41 -0.09; As -2.64 -0.04 -2.43"}}, "in_the_other_searches": {"rev-vdW-DF2": {"lowest site": {"nearest_neighbours_A": "1 In at 2.02", "size_of_the_adatom's_moment_muB": 0.0}, "saddle of the easiest hop": {"nearest_neighbours_A": "1 In at 2.10", "size_of_the_adatom's_moment_muB": 0.0}}, "PBEsol": {"lowest site": {"nearest_neighbours_A": "1 In at 1.99", "size_of_the_adatom's_moment_muB": 0.0}, "saddle of the easiest hop": {"nearest_neighbours_A": "1 In at 2.08", "size_of_the_adatom's_moment_muB": 0.0}}}, "clean_surface": {"band_edges_on_a_Γ_centred_2x2_mesh_from_the_vacuum_eV": {"r²SCAN+rVV10": [-5.1, -4.14], "HSE06+D3(BJ)": [-5.23, -3.97]}, "the_same_at_the_k_points_of_the_adatom's_runs,_which_can_miss_the_edges": {"r²SCAN+rVV10": [-5.4, -3.71], "HSE06+D3(BJ)": [-5.54, -3.54]}}, "free_atom": {"moment_muB": {"r²SCAN+rVV10": 1.0, "rev-vdW-DF2": 1.0, "PBEsol": 1.0, "HSE06+D3(BJ)": 1.0}}, "notes_on_the_results": {"doubts": ["The search in PBEsol ended with a site or path that DFT hadn't converged and that might change a barrier.", "For the saddle of the hop in the easiest direction, the program warned in HSE06+D3(BJ) that the gap may close between the k-points."]}, "run_times": ["r²SCAN+rVV10 relaxation of a clean slab (60 atoms): 108 s on 16 vCPUs (AMD EPYC).", "search for sites and paths on the learned potential PET-MAD-S v1.6.0 (61 atoms): 197 s on 8 vCPUs (AMD EPYC).", "r²SCAN+rVV10 single points that steer the search in the DFT code, 23 runs (61 atoms): 93 to 281 s each on 16 vCPUs (AMD EPYC, AMD EPYC 9755, Intel Xeon, Intel Xeon 6975P-C).", "search for sites and paths on the learned potential PET-OMAD-S v1.0.0, corrected to the DFT points so far, 30 runs (61 atoms): 204 to 850 s each on 8 vCPUs (AMD EPYC, Intel Xeon).", "r²SCAN+rVV10 points that settle a minimum, and its search for lower states, in the DFT code, 3 runs (61 atoms): 422 to 961 s each on 16 vCPUs (AMD EPYC, Intel Xeon).", "r²SCAN+rVV10 points that settle a saddle, and its search for lower states, in the DFT code, 16 runs (61 atoms): 235 to 3,739 s each on 16 vCPUs (AMD EPYC, Intel Xeon).", "r²SCAN+rVV10 single point of a clean slab, with the search for lower states, in the DFT code (60 atoms): 156 s on 16 vCPUs (AMD EPYC).", "r²SCAN+rVV10 states of a free atom in the DFT code (1 atoms): 36 s on 8 vCPUs (AMD EPYC).", "r²SCAN+rVV10 single point of a clean slab, for its band edges, in the DFT code (60 atoms): 16 s on one H200.", "rev-vdW-DF2 relaxation of a clean slab, 2 runs (60 atoms): 60 to 90 s each on 16 vCPUs (AMD EPYC).", "rev-vdW-DF2 single point of a clean slab, with the search for lower states, in the DFT code (60 atoms): 159 s on 16 vCPUs (Intel Xeon Platinum 8488C).", "rev-vdW-DF2 states of a free atom in the DFT code (1 atoms): 24 s on 8 vCPUs (AMD EPYC).", "rev-vdW-DF2 points that settle a saddle, and its search for lower states, in the DFT code, 6 runs (61 atoms): 305 to 3,578 s each on 16 vCPUs (AMD EPYC, AMD EPYC 9755, Intel Xeon, Intel Xeon 6975P-C, Intel Xeon Platinum 8259CL).", "rev-vdW-DF2 points that settle a minimum, and its search for lower states, in the DFT code, 3 runs (61 atoms): 457 to 796 s each on 16 vCPUs (AMD EPYC, Intel Xeon, Intel Xeon Platinum 8488C).", "rev-vdW-DF2 single points that steer the search in the DFT code, 12 runs (61 atoms): 57 to 191 s each on 16 vCPUs (AMD EPYC 9755, Intel Xeon 6975P-C, Intel Xeon Platinum 8488C).", "PBEsol relaxation of a clean slab, 2 runs (60 atoms): 11 to 75 s each on 16 vCPUs (AMD EPYC).", "PBEsol single point of a clean slab, with the search for lower states, in the DFT code (60 atoms): 115 s on 16 vCPUs (AMD EPYC 9755).", "PBEsol states of a free atom in the DFT code (1 atoms): 11 s on 8 vCPUs (AMD EPYC).", "PBEsol points that settle a saddle, and its search for lower states, in the DFT code, 22 runs (61 atoms): 174 to 2,555 s each on 16 vCPUs (AMD EPYC, AMD EPYC 9755, Intel Xeon 6975P-C, Intel Xeon Platinum 8124M).", "PBEsol points that settle a minimum, and its search for lower states, in the DFT code, 6 runs (61 atoms): 329 to 577 s each on 16 vCPUs (AMD EPYC, AMD EPYC 9755, Intel Xeon, Intel Xeon 6975P-C).", "PBEsol single points that steer the search in the DFT code, 16 runs (61 atoms): 55 to 197 s each on 16 vCPUs (AMD EPYC 9755, Intel Xeon 6975P-C, Intel Xeon Platinum 8488C).", "search for sites and paths on the learned potential PET-OMAD-S v1.0.0, corrected to the DFT points so far (61 atoms): 247 s on 16 vCPUs (Intel Xeon).", "HSE06+D3(BJ) single point of a clean slab, with the search for lower states, in the DFT code (60 atoms): 47 s on one H100.", "HSE06+D3(BJ) states of a free atom in the DFT code (1 atoms): 23 s on 8 vCPUs (AMD EPYC).", "HSE06+D3(BJ) single point of a clean slab, for its band edges, in the DFT code (60 atoms): 11 s on one H200.", "HSE06+D3(BJ) single points, with the search for lower states, in the DFT code (61 atoms): 172 s on one H100."]}